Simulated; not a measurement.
{"formula": "KZnF3", "space_group": "Pm-3m", "property": "the thermal expansion, the Grüneisen parameter, and the volume and bulk modulus when warm", "method": {"name": "quasi-harmonic phonons, starting from the crystal as relaxed in r²SCAN", "program": "The DFT code; the learned potential PET-OMAD; the learned potential PET-MAD; the learned potential PET-OMat", "settings": {"functional": "r2SCAN", "axes": false}, "run_in": "r²SCAN", "by_quantity": ["bulk modulus: r²SCAN, Reuss's bound at 300 K", "Grüneisen parameter, linear thermal expansion: r²SCAN, quasi-harmonic to first order, at 300 K", "heat capacity: r²SCAN, quasi-harmonic to first order, at constant pressure, with the electrons' part, if any, at 300 K", "mean linear thermal expansion: r²SCAN, quasi-harmonic to first order"], "in_general": "Phonons at a few wavevectors are calculated with the crystal pulled and pushed, after relaxing it in the chosen functional. Grüneisen's relation gives the expansion, at the volume of 0 K. Further anharmonicity and magnetic disorder are left out. For 50 simple crystals at 300 K, PBEsol and r²SCAN were typically 5–10% off measurement, and one time in ten a quarter off (Adachi, 2009; Corruccini and Gniewek, 1961; others). The DFT code gives the forces and stresses. Our own scripts take the compliance and the phonons by finite differences, and sum over the modes. Learned potentials, on structures that they relaxed, usually guide the choice of wavevectors and swelling.", "caveats": ["Learned potentials only chose its wavevectors and screened its stability.", "Here the full approximation takes each frequency as a straight line in the strain. In our test on seven cubic crystals, a fifth to a third of its rise over the first-order value came from that simplification.", "This first-order formula was chosen here over the full quasi-harmonic one because it matched measured expansions better, and this crystal may have been among those compared."]}, "caution": "Some of these results are doubtful; see the notes after them.", "structure": {"cell": {"a": 4.046}, "sites": [["K", "1a", 0, 0, 0], ["Zn", "1b", 0.5, 0.5, 0.5], ["F", "3c", 0, 0.5, 0.5]], "relaxed_in": "r²SCAN", "starting_structure": "a measured one from the Crystallography Open Database"}, "values": {"mean_linear_thermal_expansion_at_300_K_by_r²SCAN_in_10⁻⁶/K": 15.4, "mean_linear_thermal_expansion_from_300_to_1000_K_by_r²SCAN_in_10⁻⁶/K": 16.9, "mean_Grüneisen_parameter_at_300_K_by_r²SCAN": 1.35, "thermal_pressure_coefficient_at_300_K_by_r²SCAN_in_MPa/K": 3.78, "Reuss_bulk_modulus_at_300_K_by_r²SCAN_in_GPa": "78.8 (and 84.6 at 0 K without vibrations)", "heat_capacity_at_constant_pressure_at_300_K_by_r²SCAN_in_J/(K·mol_of_atoms)": 22.9, "volume_at_300_K_with_vibrations_by_r²SCAN_in_Å³_per_atom": "13.49 (and 13.25 without them)", "mean_linear_thermal_expansion_at_300_K_in_the_full_quasi-harmonic_approximation_by_r²SCAN_in_10⁻⁶/K": 16.9, "share_of_the_positive_part_of_the_expansion_at_300_K_that_modes_with_a_negative_Grüneisen_parameter_cancel_by_r²SCAN_in_%": 3}, "notes_on_the_results": {"notes": ["Thermal expansion, quasi-harmonic to first order, in the DFT code with r²SCAN. The phonons are frozen waves at 5 special wavevectors, in supercells of up to 20 atoms, with the crystal pulled and pushed by up to 0.8%. The wavevectors were chosen by the learned potentials PET-OMAD and PET-MAD, which give 15.9 and 16.1 × 10⁻⁶/K for the mean coefficient, on structures that the potentials relaxed and DFT didn't. In our tests such a set typically missed a denser one's mean coefficient by 1%, and one time in ten by 4%.", "At 300 K the mean linear coefficient is 15.4 × 10⁻⁶/K. The mean coefficient is 8.4 at 100 K, 13.5 at 200 K, 16.3 at 400 K, 16.7 at 500 K, 17.1 at 700 K and 17.4 at 1000 K, and averages 16.9 from 300 to 1000 K. By 1300 K its mean length has changed by over 1.7%, beyond which this first-order theory isn't trusted. At face value, and if the crystal stays solid, it gives 17.5 at 1300 K. The modes and the stiffness are kept as at 0 K, so a real crystal's coefficient usually rises further when hot.", "At 300 K the coefficient is the mean Grüneisen parameter, 1.35, times the heat capacity, 2.80 J/(K cm³), over three times the bulk modulus, 81.7 GPa by Reuss's bound, all at the volume that zero-point motion gives at 0 K. The first two multiply to the thermal pressure coefficient, by which the pressure rises at fixed volume: 3.78 MPa/K. The full quasi-harmonic approximation, which lets the crystal soften as it swells, gives 16.9 × 10⁻⁶/K, and in insulators tends to overshoot. Here the full approximation takes each frequency as a straight line in the strain. In our test on seven cubic crystals, a fifth to a third of its rise over the first-order value came from that simplification.", "The lowest third of the modes, at 108 cm⁻¹ on average and with 48% of their kinetic energy on K, have a Grüneisen parameter of 1.35, and add 5.6 × 10⁻⁶/K to the mean coefficient. For the middle third (180 cm⁻¹, 64% on F) those are 1.02 and 4.0, and for the highest (348 cm⁻¹, 80% on F) 1.75 and 5.8. In our test, a finer set of wavevectors typically moved such a parameter by under 0.1, but by up to 0.4, and a frequency by up to 6%. Modes with a negative Grüneisen parameter cancel 3% of what the rest adds.", "Zero-point motion changes the static crystal's volume by +0.91%, and warming to 300 K by a further +0.88%, which makes 13.49 Å³ per atom. That takes the bulk modulus from the static crystal's 84.6 GPa to 78.8. The heat capacity at 300 K is 22.5 J/(K·mol of atoms) at constant volume, and 22.9 at constant pressure.", "The calculated modes' frequencies follow, in cm⁻¹ at the volume of 0 K, with each one's Grüneisen parameter under an even pressure in brackets. At q = (1/4, 0, 0), which stands for 12.5% of the zone: 2 × 58 (0.66), 108 (2.05), 2 × 124 (2.41), 164 (0.40), 2 × 165 (0.45), 170 (1.99), 2 × 187 (0.42), 288 (0.41), 2 × 415 (2.60), 471 (1.90). At q = (1/4, 1/4, 0), which stands for 25.0% of the zone: 81 (0.67), 81 (2.00), 122 (2.21), 128 (2.01), 131 (1.21), 150 (1.72), 151 (1.88), 169 (0.44), 186 (0.45), 194 (0.54), 223 (0.39), 285 (0.42), 361 (2.99), 413 (2.65), 492 (1.84). At q = (1/2, 1/4, 0), which stands for 25.0% of the zone: 105 (0.46), 109 (2.46), 110 (0.34), 120 (2.07), 120 (1.80), 150 (1.98), 177 (0.54), 177 (1.42), 180 (0.42), 225 (0.94), 226 (0.49), 292 (0.52), 332 (3.26), 410 (2.70), 487 (1.81). At q = (1/2, 1/4, 1/4), which stands for 25.0% of the zone: 103 (−0.48), 111 (1.71), 112 (0.96), 119 (2.23), 122 (1.25), 122 (2.23), 182 (1.60), 194 (0.62), 221 (1.42), 225 (0.59), 233 (0.43), 280 (0.54), 317 (3.48), 356 (3.15), 512 (1.74). At q = (1/2, 1/2, 1/4), which stands for 12.5% of the zone: 65 (−3.04), 2 × 111 (−0.02), 120 (2.45), 2 × 125 (2.40), 186 (0.95), 2 × 220 (1.16), 254 (0.60), 2 × 256 (0.77), 275 (4.32), 338 (3.36), 519 (1.68). Here q is in the reciprocal axes of the conventional cell.", "In DFT the crystal is stable at the wavevectors that were calculated, near the volume that zero-point motion gives it, and hasn't been tested elsewhere. It is stable throughout the zone in the learned potentials PET-OMAD, PET-MAD and PET-OMat, on structures that the potentials relaxed and DFT didn't. Left out are defects, melting and other changes of phase, and any anharmonicity beyond the modes' shift with strain."], "on_the_method": {"caveats": ["The wavevectors were chosen by the learned potentials PET-OMAD and PET-MAD, which give 15.9 and 16.1 × 10⁻⁶/K for the mean coefficient, on structures that the potentials relaxed and DFT didn't. In our tests such a set typically missed a denser one's mean coefficient by 1%, and one time in ten by 4%.", "For the middle third (180 cm⁻¹, 64% on F) those are 1.02 and 4.0, and for the highest (348 cm⁻¹, 80% on F) 1.75 and 5.8. In our test, a finer set of wavevectors typically moved such a parameter by under 0.1, but by up to 0.4, and a frequency by up to 6%."]}}, "run_times": {"this_calculation": ["The learned potential PET-OMAD, relaxation, and quasi-harmonic phonons in supercells (5-atom unit cell): 42 s on 4 vCPUs (AMD EPYC).", "The learned potential PET-MAD, relaxation, and quasi-harmonic phonons in supercells (5-atom unit cell): 65 s on 4 vCPUs (AMD EPYC).", "The learned potential PET-OMat, relaxation, and quasi-harmonic phonons in supercells (5-atom unit cell): 35 s on 4 vCPUs (AMD EPYC).", "r²SCAN single point, 32 runs: from 2 s (5 atoms, 500 k-points) to 53 s (20 atoms, 48 k-points) on 4 vCPUs, summing to 14 min.", "Together these used 67 vCPU-minutes."]}}